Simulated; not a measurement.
{"formula": "Y4Ni2InSn4", "space_group": "C2/m", "property": "Bader charges", "method": {"name": "r²SCAN, with Bader's analysis of the density", "program": "our DFT code", "known_error": "In our tests on over 100 crystals, our DFT code's and VASP's mean charges of an element differed by 0.01 e in the median, and by about 0.3 e at most, in perchlorates, where our DFT code's match a calculation with all the electrons."}, "notes": ["Sites are numbered by element in the order of the structure's list, and are given only where an element's atoms differ by 0.05 e or more.", "A Bader charge is not an oxidation state: in a salt it's usually smaller, and in an alloy it also counts how the atoms share the space.", "Our own script averages the atoms' charges, and gives any maximum of the density on a bond between two like atoms of a non-metal or metalloid to those atoms.", "Electrons between the atoms, as in an electride, count as an atom's unless the density has a maximum there.", "The values leave out spin–orbit coupling."], "structure": {"cell": {"a": 16.011, "b": 4.538, "c": 7.427, "beta": 109.4}, "sites": [["Y", "4i", 0.3451, 0, 0.0458], ["Y", "4i", 0.4082, 0, 0.6062], ["Ni", "4i", 0.2218, 0, 0.643], ["In", "2a", 0, 0, 0], ["Sn", "4i", 0.0709, 0, 0.675], ["Sn", "4i", 0.2031, 0, 0.2736]], "relaxed_in": "r²SCAN", "starting_structure": "a calculated one from the Open Quantum Materials Database"}, "values": {"mean_charges_e": {"Y": 1.58, "Ni": -0.73, "In": -0.69, "Sn": -1.04}, "charges_of_unlike_sites_e": {"Sn1": -1.14, "Sn2": -0.94}, "mean_basin_volumes_Å3": {"Y": 17.3, "Ni": 17.5, "In": 31.7, "Sn": 29.6}}, "ground_state": {"method": "r²SCAN", "program": "our DFT code", "energy_above_hull_meV_per_atom": 13, "magnetic_order": "none"}, "run_times": {"this_property": ["Our DFT code, r²SCAN single point with Bader charges (11 atoms, 432 k-points): 23 s on 16 vCPUs (AMD EPYC)."]}}